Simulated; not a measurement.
{"formula": "Rb2BaOsO4", "space_group": "I-4", "property": "electric field gradients and quadrupole couplings", "method": {"name": "r²SCAN", "program": "dft", "known_error": "These runs use the DFT code's usual PAW data, as the ground state did."}, "notes": ["The gradients are for atoms at rest. Vzz is the tensor's principal value of largest size. A coupling is the size of eQVzz/h, for the isotope's tabulated quadrupole moment Q (Stone, IAEA, INDC(NDS)-0833, 2021). A site's number counts its element's sites in the structure's order.", "Spin–orbit coupling is left out, which can move the gradients at and beside Os. In our tests it moved some heavy elements' by next to nothing, and Bi's in Bi₂Se₃ by over half.", "We haven't compared a gradient at Os with measurement, so the known error doesn't cover it.", "The gradients are those of the magnetic state, whose order, uneven filling of the orbitals or slight distortion can give a site a gradient or an asymmetry that the structure's symmetry forbids. Where it makes a site's atoms differ, the largest is given. An NQR line leaves out the hyperfine field of that order, which would split it.", "The gradient at Os depends on how its open d shell is filled, which spin–orbit coupling, left out here, can change. In our tests on four salts of Fe with nearly degenerate d orbitals, the splittings were mostly 1.6 to 3 times too large.", "The remaining notes are on the crystal's structure and ground state.", "With spin–orbit coupling a gap in r²SCAN is usually too narrow, so it needn't be nearer the real one than the gap without.", "The magnetic orders were compared without spin–orbit coupling, which is strong on Os, and can change which is lowest.", "r²SCAN can choose the wrong magnetic order, or give one to a crystal that really has none."], "caution": "The crystal's structure or ground state is in some doubt; see the notes after the results.", "structure": {"cell": {"a": 6.459, "c": 7.285}, "sites": [["Rb", "2a", 0, 0, 0], ["Rb", "2c", 0, 0.5, 0.25], ["Ba", "2b", 0, 0, 0.5], ["Os", "2d", 0, 0.5, 0.75], ["O", "8g", 0.1947, 0.2825, 0.7407]], "relaxed_in": "r²SCAN", "starting_structure": "a calculated one from the Alexandria database"}, "values": {"sites": {"Rb1": {"Vzz_1e21_V_per_m2": 3.08, "asymmetry": 0.0, "isotope": "87Rb", "quadrupole_coupling_size_MHz": 9.94, "highest_NQR_line_MHz": 4.97}, "Rb2": {"Vzz_1e21_V_per_m2": 9.42, "asymmetry": 0.0, "isotope": "87Rb", "quadrupole_coupling_size_MHz": 30.4, "highest_NQR_line_MHz": 15.2}, "Ba": {"Vzz_1e21_V_per_m2": 1.41, "asymmetry": 0.0, "isotope": "137Ba", "quadrupole_coupling_size_MHz": 8.06, "highest_NQR_line_MHz": 4.03}, "Os": {"Vzz_1e21_V_per_m2": 31.4, "asymmetry": 0.0, "Vzz_axis": "along c", "isotope": "189Os", "quadrupole_coupling_size_MHz": 652, "highest_NQR_line_MHz": 326}, "O": {"Vzz_1e21_V_per_m2": -1.46, "asymmetry": 0.33, "isotope": "17O", "quadrupole_coupling_size_MHz": 0.902, "highest_NQR_line_MHz": 0.265}}}, "ground_state": {"method": "r²SCAN", "program": "dft", "energy_above_hull_meV_per_atom": 34, "magnetic_order": "ferromagnetic", "kind_of_order_is_decided_in_this_method": false}, "notes_on_the_results": {"notes": ["By Löwdin's projections in the DFT code, Os's d orbitals hold 6.02 electrons, and dxy + dx²−y² − (dxz + dyz)/2 − dz² is −1.19, with z along the axis of Vzz. These counts move charge from anions to cations, so they compare only between sites with like neighbours, and to about 0.03 electron. A positive imbalance makes Vzz more positive, but uneven p orbitals, which aren't counted, often outweigh it.", "The remaining notes are on the crystal's structure and ground state.", "The magnetic order is undecided, since the lowest states are too close to rank with confidence.", "The gap depends on the order: in r²SCAN and on the same k-points, another state, with opposed spins and no net moment, has a gap that is 0.20 eV wider.", "Without a U, the gap in r²SCAN of a compound with moments on an open d shell can be several times too narrow."]}, "run_times": {"this_property": ["r²SCAN single point with electric field gradients (8 atoms, 256 k-points, spin-polarised): 5.4 min on 4 vCPUs (Intel Xeon).", "r²SCAN single point (8 atoms, 256 k-points, spin-polarised): 77 s on 4 vCPUs (Intel Xeon).", "Together these used 27 vCPU-minutes."]}}